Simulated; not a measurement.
{"material": "amorphous SiO₂/largely crystalline HfO₂ with an oxide layer of 75% Sn and 25% Mg", "family": "dipole layers between amorphous silica and largely crystalline hafnia", "design": {"dopant": "Sn", "codopant": "Mg", "share": 25}, "added_cations_1e14_per_cm2": {"Mg": 1.81, "Sn": 5.44}, "method": "Learned potentials made this structure. NEP89 quenched the two films, and PET-MAD relaxed them, and then, with every mass set to 25 u, melted the middle of the stack at 5000 K, held it at 3200 K for 4.5 ps, cooled it to 1400 K in 9 ps and then to 100 K, and relaxed it. r²SCAN at 500 eV (PAW, Γ point, dipole correction) then relaxed it for up to 12 steps, towards 0.12 eV/Å. Atoms tagged 0 stayed where the potentials put them, and those tagged 2 moved as one body. The undoped stacks' and crystalline oxides' values were calculated beforehand in the DFT code, with the same PAW files. A threshold shift is the vacuum step of a blank, which is the same stack with a layer of HfO₂, less this stack's.", "check_against_measurements": "This method missed its check: for six elements, differences between mean shifts were 0.32 V off, where 0.25 was allowed and predicting no change gives 0.44. That supports a large change's direction, and not its size. The other quantities are unchecked. No measured shift was compared for Sn.", "limits": "There is no silicon channel, gate metal or fixed charge, and the layer was put at the interface by hand. The potentials have no explicit long-range electrostatics. PET-MAD's energies favour large dipoles more than r²SCAN's do, so it probably exaggerates differences between layers. The slab's free faces can set its gap. The melt's height is fixed by an assumed volume for each oxide, which the added thickness mostly repeats.", "note": "This is one small glass. Its step scatters from glass to glass by 0.6 to 1.2 V, depending on the layer, so only the mean of many is a prediction. A state's shares are as the DFT code divides it among the atoms, and another division would give other shares.", "zero_of_the_shifts": "The blank only adds HfO₂ to HfO₂, which should shift nothing, yet its vacuum step lies 0.26 ± 0.05 V from that of the stack with no layer, for an unknown cause. So the zero of these shifts is unsure by about that much, and those from the blank were mostly more negative than the measured ones. This layer's mean shift is negative from the blank and positive from the stack with no layer, so the calculation doesn't show which way it moves a threshold.", "threshold_shift_of_all_cells_V": {"mean": -0.098, "standard_error": 0.077, "cells": 116, "mean_from_the_stack_with_no_layer": 0.179}, "r2SCAN": {"vacuum_step_hafnia_less_silica_eV": -1.077, "slab_gap_eV": 1.773, "highest_filled_state_shares": {"O": 0.94, "Si": 0.0, "Hf": 0.05, "Mg": 0.0, "Sn": 0.01}, "lowest_empty_state_shares": {"O": 0.52, "Si": 0.03, "Hf": 0.01, "Mg": 0.0, "Sn": 0.43}, "threshold_shift_V": -0.583, "largest_force_left_eV_per_angstrom": 0.979, "dopants": {"Mg": {"effective_coordination_number": 3.8, "oxygen_bond_angstrom": 1.978, "share_of_its_oxygens_on_Si": 0.25, "share_of_its_oxygens_on_Hf": 0.75}, "Sn": {"effective_coordination_number": 4.77, "oxygen_bond_angstrom": 2.003, "share_of_its_oxygens_on_Si": 0.31, "share_of_its_oxygens_on_Hf": 0.69}}, "Si_O_Si_bridges": 43, "oxygens_on_one_Si": 10, "O_O_bonds": 0}, "structure_from_the_learned_potentials": {"cell_angstrom": [10.5, 10.5, 29.0], "elements": "O O O O O O Si O O O O Si O Si O O O O O O Si Si O O O Si O O Si Si O O Si O O O Si Si O O O Si O Si O Si O O O O O Si Si Si O O Si Si O Si O Si O Si O O O Si O O O Si O Hf Hf O O Hf O Hf Hf O O Hf O O Hf O O O O O Hf Hf Hf O O O O O O Hf O Hf O O O Hf O Hf O Hf Hf Hf O O Hf O O O O O O Hf O O O O O O O O Hf O O O Hf Hf O O Hf Hf O O O Mg O Sn O O Sn Sn O Sn O O O O O O Sn O O O Mg Sn", "tags": "0111001010010010101010111001010000101100101101000110011100100100110111011222112211222222211111112221222212221112211111212111122211211221212221111111111111111111111111", "positions_angstrom": [[5.513, 0.102, 5.546], [9.38, 0.805, 9.829], [0.05, 6.298, 12.166], [6.236, 7.145, 10.369], [1.048, 9.253, 6.31], [4.401, 6.578, 8.434], [4.319, 3.339, 9.679], [0.268, 1.223, 5.505], [7.612, 2.313, 11.27], [9.171, 1.807, 7.491], [7.974, 6.078, 5.377], [8.796, 9.874, 15.555], [6.774, 4.021, 6.355], [9.333, 6.546, 8.119], [9.89, 8.957, 14.844], [2.059, 8.61, 8.624], [9.348, 6.608, 9.746], [5.366, 3.629, 8.437], [8.664, 4.625, 11.316], [2.837, 3.448, 8.997], [5.118, 7.691, 9.369], [8.251, 4.642, 6.156], [4.493, 4.456, 10.841], [8.034, 6.999, 12.138], [4.415, 3.87, 13.51], [6.03, 10.327, 8.56], [4.247, 4.987, 6.392], [6.674, 0.263, 9.964], [10.263, 1.562, 8.644], [2.515, 8.865, 10.146], [8.074, 7.434, 7.564], [4.642, 2.486, 6.138], [9.298, 1.867, 5.871], [9.106, 3.44, 5.434], [9.713, 2.694, 12.841], [2.879, 0.58, 6.045], [8.008, 0.817, 10.751], [1.553, 6.209, 11.521], [4.71, 0.629, 8.02], [7.489, 8.835, 5.45], [3.299, 0.929, 12.765], [4.408, 0.924, 6.43], [1.734, 7.749, 11.016], [2.974, 1.266, 11.268], [7.22, 0.104, 7.507], [4.294, 4.983, 12.399], [5.75, 8.758, 8.323], [9.016, 5.047, 7.545], [2.831, 7.26, 6.489], [1.847, 2.474, 11.175], [2.328, 10.41, 10.557], [1.318, 0.357, 6.426], [1.547, 7.996, 7.216], [1.545, 3.518, 9.97], [2.82, 5.777, 12.423], [1.364, 5.075, 10.364], [7.268, 7.373, 6.131], [4.265, 6.544, 6.812], [8.153, 10.402, 12.08], [5.257, 3.793, 6.824], [1.049, 0.831, 7.963], [6.421, 7.236, 11.998], [5.643, 7.14, 6.17], [7.098, 10.354, 5.895], [4.276, 1.874, 10.423], [4.082, 8.511, 10.288], [0.276, 7.023, 7.499], [8.355, 3.363, 12.272], [5.49, 6.077, 12.623], [0.228, 3.002, 9.203], [8.124, 0.929, 5.233], [9.154, 6.158, 11.32], [4.58, 1.815, 18.38], [0.474, 1.86, 23.336], [0.475, 7.115, 23.334], [5.727, 3.014, 23.758], [8.474, 0.806, 14.795], [6.996, 4.266, 15.476], [9.228, 8.265, 23.759], [9.225, 9.7, 22.23], [0.664, 0.668, 19.555], [9.154, 9.844, 19.936], [2.219, 8.263, 23.76], [7.474, 7.117, 23.339], [7.474, 0.611, 21.75], [3.974, 0.611, 21.748], [2.225, 4.449, 22.238], [5.725, 8.264, 23.767], [9.225, 5.823, 23.708], [5.722, 4.602, 20.095], [7.211, 2.431, 18.894], [3.872, 4.53, 18.216], [6.212, 7.813, 16.62], [2.938, 8.14, 17.127], [9.004, 3.421, 18.439], [9.42, 7.186, 19.86], [7.478, 3.337, 21.943], [3.974, 5.862, 21.752], [0.478, 5.854, 21.755], [2.026, 9.249, 15.634], [0.476, 3.328, 21.945], [3.974, 7.113, 23.339], [5.722, 0.573, 23.704], [2.223, 9.698, 22.229], [2.308, 1.844, 19.95], [0.474, 8.578, 21.936], [2.227, 5.821, 23.709], [5.726, 4.454, 22.233], [5.996, 8.625, 12.686], [3.815, 0.489, 19.69], [0.546, 4.443, 18.081], [5.724, 9.702, 22.235], [9.228, 4.452, 22.237], [7.438, 6.242, 19.62], [6.532, 10.459, 17.709], [9.214, 4.657, 20.021], [5.017, 0.539, 16.559], [5.722, 10.244, 20.167], [2.222, 3.01, 23.766], [9.005, 10.085, 17.13], [3.975, 3.336, 21.948], [3.349, 1.527, 15.831], [3.39, 10.18, 17.806], [4.04, 6.086, 19.548], [8.751, 3.39, 16.265], [9.223, 0.57, 23.703], [3.975, 8.585, 21.95], [0.474, 0.604, 21.751], [7.345, 4.84, 18.009], [9.436, 1.789, 19.459], [7.473, 5.863, 21.755], [0.679, 1.021, 14.927], [7.467, 0.494, 19.397], [9.225, 3.012, 23.763], [5.723, 5.822, 23.707], [0.992, 1.848, 17.822], [7.475, 1.867, 23.332], [0.587, 5.977, 19.548], [7.474, 8.585, 21.948], [2.223, 0.568, 23.701], [3.974, 1.863, 23.334], [1.792, 0.558, 16.543], [2.23, 9.82, 20.216], [7.354, 9.085, 15.247], [5.624, 0.835, 14.546], [2.265, 3.351, 18.704], [4.712, 9.029, 16.047], [9.56, 8.543, 18.317], [2.266, 7.101, 18.964], [6.495, 6.145, 15.627], [1.05, 9.554, 13.783], [6.834, 10.173, 13.558], [7.524, 3.761, 13.63], [9.853, 2.47, 14.778], [0.822, 9.624, 18.119], [5.748, 7.109, 20.015], [0.571, 4.099, 15.001], [5.79, 3.026, 16.348], [2.352, 6.551, 16.053], [7.64, 7.73, 18.063], [5.609, 3.535, 18.335], [2.183, 4.794, 20.177], [4.622, 7.164, 17.757], [10.372, 6.811, 17.53], [4.079, 2.081, 14.065], [0.784, 5.491, 16.311]]}, "structure_after_r2SCAN": {"cell_angstrom": [10.5, 10.5, 29.0], "elements": "O O O O O O Si O O O O Si O Si O O O O O O Si Si O O O Si O O Si Si O O Si O O O Si Si O O O Si O Si O Si O O O O O Si Si Si O O Si Si O Si O Si O Si O O O Si O O O Si O Hf Hf O O Hf O Hf Hf O O Hf O O Hf O O O O O Hf Hf Hf O O O O O O Hf O Hf O O O Hf O Hf O Hf Hf Hf O O Hf O O O O O O Hf O O O O O O O O Hf O O O Hf Hf O O Hf Hf O O O Mg O Sn O O Sn Sn O Sn O O O O O O Sn O O O Mg Sn", "tags": "0111001010010010101010111001010000101100101101000110011100100100110111011222112211222222211111112221222212221112211111212111122211211221212221111111111111111111111111", "positions_angstrom": [[5.513, 0.102, 5.546], [9.429, 0.732, 9.785], [0.053, 6.241, 12.17], [6.217, 7.002, 10.32], [1.048, 9.253, 6.31], [4.401, 6.578, 8.434], [4.328, 3.367, 9.645], [0.268, 1.223, 5.505], [7.84, 2.182, 11.404], [9.171, 1.807, 7.491], [7.974, 6.078, 5.377], [9.809, 9.858, 14.739], [6.774, 4.021, 6.355], [9.333, 6.546, 8.119], [10.882, 9.28, 13.597], [2.059, 8.61, 8.624], [9.394, 6.639, 9.737], [5.366, 3.629, 8.437], [8.761, 4.553, 11.145], [2.837, 3.448, 8.997], [5.142, 7.668, 9.353], [8.251, 4.642, 6.156], [4.454, 4.5, 10.769], [8.037, 6.884, 12.094], [4.198, 3.693, 13.29], [6.03, 10.327, 8.56], [4.247, 4.987, 6.392], [6.68, 0.299, 9.958], [10.263, 1.562, 8.644], [2.534, 8.796, 10.13], [8.074, 7.434, 7.564], [4.642, 2.486, 6.138], [9.298, 1.867, 5.871], [9.106, 3.44, 5.434], [10.249, 2.754, 12.462], [2.879, 0.58, 6.045], [8.084, 0.724, 10.725], [1.555, 6.196, 11.55], [4.71, 0.629, 8.02], [7.489, 8.835, 5.45], [3.496, 0.773, 12.689], [4.408, 0.924, 6.43], [1.742, 7.762, 11.077], [3.092, 1.241, 11.147], [7.22, 0.104, 7.507], [4.257, 4.933, 12.342], [5.75, 8.758, 8.323], [9.016, 5.047, 7.545], [2.831, 7.26, 6.489], [1.979, 2.408, 11.162], [2.351, 10.338, 10.662], [1.318, 0.357, 6.426], [1.547, 7.996, 7.216], [1.566, 3.495, 9.996], [2.867, 5.848, 12.421], [1.412, 5.043, 10.41], [7.268, 7.373, 6.131], [4.265, 6.544, 6.812], [8.252, 10.144, 11.908], [5.257, 3.793, 6.824], [1.049, 0.831, 7.963], [6.428, 7.032, 11.938], [5.643, 7.14, 6.17], [7.098, 10.354, 5.895], [4.378, 1.873, 10.396], [4.102, 8.487, 10.286], [0.276, 7.023, 7.499], [8.745, 3.296, 12.174], [5.546, 5.884, 12.632], [0.242, 2.971, 9.265], [8.124, 0.929, 5.233], [9.19, 6.097, 11.27], [5.836, 1.582, 18.182], [1.554, 1.675, 22.977], [1.554, 6.93, 22.976], [6.807, 2.828, 23.399], [9.483, 0.889, 14.461], [8.112, 4.372, 15.529], [10.308, 8.08, 23.4], [10.305, 9.515, 21.872], [1.583, 0.54, 19.312], [10.151, 9.709, 19.396], [3.299, 8.078, 23.402], [8.554, 6.932, 22.98], [8.554, 0.426, 21.391], [5.053, 0.426, 21.389], [3.304, 4.264, 21.879], [6.805, 8.079, 23.408], [10.305, 5.638, 23.349], [6.839, 4.398, 19.771], [8.41, 2.188, 18.338], [5.049, 4.424, 17.869], [7.32, 7.95, 16.38], [4.021, 7.997, 16.726], [10.281, 3.098, 18.138], [10.579, 7.076, 19.447], [8.558, 3.152, 21.584], [5.054, 5.677, 21.394], [1.557, 5.669, 21.396], [2.973, 9.375, 15.211], [1.556, 3.143, 21.586], [5.054, 6.928, 22.98], [6.801, 0.388, 23.346], [3.303, 9.513, 21.87], [3.313, 1.631, 19.183], [1.554, 8.393, 21.577], [3.307, 5.636, 23.35], [6.806, 4.268, 21.874], [5.926, 8.43, 12.581], [4.842, 0.24, 19.346], [1.785, 4.381, 17.621], [6.804, 9.516, 21.876], [10.308, 4.266, 21.878], [8.609, 6.078, 19.268], [7.62, 10.143, 17.257], [10.408, 4.514, 19.599], [6.01, 0.533, 16.306], [6.759, 9.981, 19.789], [3.302, 2.825, 23.407], [10.366, 9.597, 16.195], [5.055, 3.151, 21.59], [4.206, 1.603, 15.877], [4.427, 10.021, 17.413], [5.159, 5.958, 19.2], [9.868, 3.353, 16.026], [10.303, 0.385, 23.344], [5.055, 8.4, 21.591], [1.554, 0.419, 21.392], [8.47, 4.716, 17.678], [10.434, 1.699, 19.574], [8.553, 5.678, 21.396], [1.706, 1.211, 14.689], [8.452, 0.332, 19.107], [10.305, 2.827, 23.404], [6.802, 5.637, 23.348], [1.368, 1.814, 17.456], [8.555, 1.682, 22.973], [1.689, 5.841, 19.178], [8.553, 8.4, 21.589], [3.303, 0.383, 23.342], [5.053, 1.678, 22.975], [2.628, 0.538, 16.463], [3.244, 9.67, 19.868], [8.403, 8.99, 14.601], [6.244, 0.869, 14.227], [3.401, 3.348, 18.265], [5.818, 9.07, 15.52], [10.624, 8.405, 17.823], [3.388, 6.972, 18.519], [7.634, 6.28, 15.403], [2.15, 10.085, 13.597], [7.024, 9.782, 13.395], [8.225, 3.774, 13.641], [10.69, 2.537, 14.376], [1.828, 9.607, 17.804], [6.873, 6.898, 19.582], [1.357, 4.218, 14.415], [6.821, 2.992, 16.074], [3.405, 6.508, 15.55], [8.753, 7.618, 17.769], [6.756, 3.36, 18.072], [3.282, 4.65, 19.802], [5.698, 7.208, 17.36], [11.512, 6.751, 17.047], [4.666, 2.042, 14.009], [1.863, 5.385, 15.86]]}, "run_times": ["melt and quench of 2 cells with the learned potential PET-MAD, 64 runs (166 atoms): 2,126 to 6,181 s each on 4 vCPUs (AMD EPYC, Intel Xeon).", "r²SCAN relaxation, 127 runs (166 atoms): 137 to 1,280 s each on 16 vCPUs (AMD EPYC, Intel Xeon).", "HSE06 single point, 4 runs (166 atoms): 487 to 764 s each on 16 vCPUs (AMD EPYC, Intel Xeon)."]}